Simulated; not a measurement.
{"formula": "SnO", "space_group": "P4/nmm", "property": "a dopant's or impurity's charge states, levels and formation energy", "of": {"defect": "interstitial Au"}, "series": ["Guests between the atoms in SnO (P4/nmm)", "Au between the atoms in different crystals"], "results": {"r²SCAN+rVV10": {"method": {"name": "r²SCAN+rVV10 supercell at one k-point, searched from several starting structures in PBEsol, corrected for its size, and set against HSE06's band edges, with the energies of the states that are stable or nearly so from a larger supercell of 100 atoms at four k-points", "program": "VASP 6.6.1 for the supercells and the alignment of the band edges, and our DFT code for the host's permittivities, gap in HSE06 and competing phases, with our own scripts for the search, the relaxations and the size correction", "known_error": "As it's run here, against 10 measured levels of interstitials (all in Si or Ge), this method was 0.08 eV off on average, or 7% of the gap (18% at worst), where guessing mid-gap is 27% off. Any that it didn't find in the gap (2) count as at its edge. That passed our mark. As it's run here, against 33 measured levels of 4d and 5d metals on a site (21 in Si or Ge), this method was 0.18 eV off on average, or 14% of the gap (35% at worst), and mostly too high, where guessing mid-gap is 26% off. Any that it didn't find in the gap (5) count as at its edge. That passed our mark. For impurities of all sorts it missed our pass mark in Ge, since it lacked over a fifth of the levels and it often mistook the change from one guest to another: 29 levels were 24% of the gap off on average, and mostly too high. The tests of the method as it's run here weren't blind: the calculation, and our rules for which values count, were refined after results on those cases had been seen, though nothing was fitted to them. Formation energies were checked only for 8 interstitial 3d metals in Si, and were 0.43 eV (16%) from measured ones on average, and mostly too low.", "formation_energies": "They are VASP's, all lowered by 0.07 eV, which is our DFT code's difference from it on single points at a charge of +1, each with its own elements. That is because VASP's PAW files here are lighter."}, "values": {"host_band_gap_in_HSE06_eV": 0.27, "stable_charges": [1, 0], "transition_levels": [{"charges": "+1/0", "rests_on": "a hydrogen-like model with r²SCAN's band mass", "above_valence_band_eV": 0.26, "below_conduction_band_eV": 0.01, "kind": "shallow donor"}], "formation_energy_with_fermi_level_at_valence_band_top_eV": {"+1": 2.19, "0": 2.46}, "formation_energy_with_fermi_level_in_mid_gap_eV": 2.33, "growth_for_these_energies": {"favours_the_defect": "most", "chemical_potentials_from_elements_at_0_K_eV": {"Au": -0.32}, "in_equilibrium_with": ["the phases into which the crystal would decompose, in its place", "elemental Sn", "solid AuSn₂ from the Materials Project"]}}, "bader_charges": {"method": "Bader's partition of r²SCAN+rVV10's density in our DFT code, on VASP's structures and spins, in units of e. They are usually much smaller than formal charges.", "by_the_cell's_charge": {"+1": {"guest": -0.71, "nearest_neighbours": [{"element": "Sn", "count": 4, "mean_charge": 1.66, "in_the_perfect_crystal": 1.33}, {"element": "O", "count": 2, "mean_charge": -1.34, "in_the_perfect_crystal": -1.33}]}}}, "second_code": {"method": "Our DFT code repeated the stable states in r²SCAN+rVV10 as single points on VASP's structures and spins, with its own PAW files and its own energies of the elements. It then searched each for a lower electronic state, with the spin free and the atoms held. The structures, the band edges, any change in a larger supercell and any hydrogen-like estimate are taken from the first calculation, so those aren't checked.", "formation_energy_from_the_elements_in_mid_gap": {"VASP_eV": 2.08, "dft_eV": 2.01, "difference_as_percent": -3.3}, "search_by_charge": {"+1": "It found no state more than 0.05 eV lower."}}}, "HSE06": {"method": {"name": "HSE06 supercell at one k-point, with the atoms relaxed from where r²SCAN+rVV10 left them after a search in PBEsol, and corrected for its size, with r²SCAN+rVV10's changes of energy in a larger supercell of 100 atoms at four k-points", "program": "Our DFT code, after the semilocal runs in VASP 6.6.1, with our own scripts for the search, the relaxations and the size correction", "known_error": "As it's run here, against 9 measured levels of interstitials (all in Si or Ge), this method was 0.13 eV off on average, or 12% of the gap (28% at worst), where guessing mid-gap is 26% off. Any that it didn't find in the gap (2) count as at its edge. That missed our pass mark, since it lacked over a fifth of the levels. It gave no value for 1 more. As it's run here, against 33 measured levels of 4d and 5d metals on a site (21 in Si or Ge), this method was 0.12 eV off on average, or 10% of the gap (32% at worst), and mostly too high, where guessing mid-gap is 26% off. Any that it didn't find in the gap (6) count as at its edge. That passed our mark. For impurities of all sorts it missed our pass mark in Ge, since it lacked over a fifth of the levels and it often mistook the change from one guest to another: 30 levels were 24% of the gap off on average, and mostly too high. The tests of the method as it's run here weren't blind: the calculation, and our rules for which values count, were refined after results on those cases had been seen, though nothing was fitted to them."}, "values": {"host_band_gap_eV": 0.33, "stable_charges": [1, 0], "transition_levels": [{"charges": "+1/0", "rests_on": "a hydrogen-like model with r²SCAN's band mass", "above_valence_band_eV": 0.32, "below_conduction_band_eV": 0.01, "kind": "shallow donor"}]}}, "DD-RSH-CAM": {"method": {"name": "DD-RSH-CAM supercell at one k-point, with the atoms relaxed from where r²SCAN+rVV10 left them after a search in PBEsol, and corrected for its size, with r²SCAN+rVV10's changes of energy in a larger supercell of 100 atoms at four k-points", "program": "Our DFT code, after the semilocal runs in VASP 6.6.1, with our own scripts for the search, the relaxations and the size correction", "known_error": "As it's run here, against 9 measured levels of interstitials (all in Si or Ge), this method was 0.23 eV off on average, or 20% of the gap (54% at worst), and mostly too high, where guessing mid-gap is 26% off. Any that it didn't find in the gap (2) count as at its edge. That missed our pass mark, since it lacked over a fifth of the levels. It gave no value for 1 more. As it's run here, against 31 measured levels of 4d and 5d metals on a site (21 in Si or Ge), this method was 0.17 eV off on average, or 13% of the gap (32% at worst), and mostly too high, where guessing mid-gap is 25% off. Any that it didn't find in the gap (6) count as at its edge. That passed our mark. It gave no value for 2 more. For impurities of all sorts it missed our pass mark in Ge, since it lacked over a fifth of the levels and it often mistook the change from one guest to another: 30 levels were 23% of the gap off on average, and mostly too high. The tests of the method as it's run here weren't blind: the calculation, and our rules for which values count, were refined after results on those cases had been seen, though nothing was fitted to them."}, "values": {"host_band_gap_eV": 0.56, "stable_charges": [1, 0], "transition_levels": [{"charges": "+1/0", "rests_on": "a hydrogen-like model with r²SCAN's band mass", "above_valence_band_eV": 0.55, "below_conduction_band_eV": 0.01, "kind": "shallow donor"}]}}}, "formation_energy_from_the_elements_in_mid_gap": {"about": "The guest comes from its element at 0 K, and any atom that it replaces returns to its own, so no compound limits their chemical potentials. The Fermi level is in the middle of HSE06's gap, and each method has its own lowest charge there. The elements have r²SCAN's structures and magnetic orders in each method, but for weak moments and moves worth under 0.05 eV, and any change that r²SCAN found in a larger supercell is added in each. Unless it's noted otherwise, the r²SCAN and rev-vdW-DF2 values are VASP's, shifted by our DFT code's difference from it on single points in r²SCAN. The HSE06 value comes from the same code and supercells as its levels, with no dispersion forces. The rev-vdW-DF2 value comes from single points in VASP on r²SCAN's structures and spins, at each charge within 0.5 eV of the lowest in r²SCAN. HSE06's and rev-vdW-DF2's formation energies haven't been checked against measurements.", "r²SCAN+rVV10": {"program": "VASP, shifted towards our DFT code", "charge": 1, "energy_eV": 2.01}, "HSE06": {"program": "our DFT code", "charge": 1, "energy_eV": 2.11, "by_charge_with_fermi_level_at_valence_band_top_eV": {"+1": 1.94}}, "rev-vdW-DF2": {"program": "VASP, shifted towards our DFT code", "charge": 1, "energy_eV": 2.46}, "agreement": {"on_the_sign": "they agree", "spread_eV": 0.45, "spread_as_percent_of_the_mean_size": 21}}, "explaining_quantities": {"about": "These are for the first supercell, and the charges that came out stable, except those whose energy is only an estimate. Each functional relaxes from the last one's structure, and stops once it's predicted to gain under 8 meV more (16 in r²SCAN, after its first step), so distances may be a few hundredths of an Å off its own minimum, or still the last one's. One k-point can split bonds that should be equal, by as much as 6% for a soft centre in a narrow gap, and so a splitting of that size doesn't show a real distortion. A guest's move off its site may be false too. Orbitals are Kohn–Sham ones at the supercell's one k-point, which misses the band edges, and count from that functional's own valence-band top with no correction for the cell's charge, so they aren't transition levels. The nearest atoms needn't all be bonded.", "host_band_edges_on_r²SCAN+rVV10's_structure_with_the_mean_potentials_aligned": {"r²SCAN+rVV10": {"valence_band_top_eV": 0.0, "conduction_band_bottom_eV": 0.03}, "HSE06": {"valence_band_top_eV": -0.16, "conduction_band_bottom_eV": 0.11}}, "host_static_permittivity_in_r²SCAN_principal_values": [12.6, 22.2, 22.2], "r²SCAN+rVV10": {"moments_and_shares": "within VASP's atomic spheres", "by_charge": {"+1": {"no_atom_moved_in_this_functional": true, "nearest_atoms_Å": {"Sn": [2.53, 2.54, 2.55, 2.56], "O": [2.99, 3.0]}, "largest_move_of_a_host_atom_Å": 0.62, "the_cell's_moment_μB": 0, "highest_filled_orbital": {"eV": -0.35, "percent_on_the_guest": 3}, "lowest_empty_orbital": {"eV": 1.09, "percent_on_the_guest": 7}}}}, "HSE06": {"moments_and_shares": "Hirshfeld's and Voronoi's, in our DFT code", "by_charge": {"+1": {"nearest_atoms_Å": {"Sn": [2.54, 2.55, 2.55, 2.57], "O": [3.0, 3.01]}, "largest_move_of_a_host_atom_Å": 0.63, "the_cell's_moment_μB": 0, "highest_filled_orbital": {"eV": -0.41, "percent_on_the_guest": 3}, "lowest_empty_orbital": {"eV": 1.52, "percent_on_the_guest": 3}}}}, "DD-RSH-CAM": {"moments_and_shares": "Hirshfeld's and Voronoi's, in our DFT code", "by_charge": {"+1": {"nearest_atoms_Å": {"Sn": [2.54, 2.56, 2.56, 2.58], "O": [2.96, 2.98]}, "largest_move_of_a_host_atom_Å": 0.59, "the_cell's_moment_μB": 0, "highest_filled_orbital": {"eV": -0.39, "percent_on_the_guest": 3}, "lowest_empty_orbital": {"eV": 1.74, "percent_on_the_guest": 4}}}}}, "structure": {"host": {"relaxed_in": "r²SCAN+rVV10", "relaxed_by": "our DFT code", "origin_choice": 2, "cell": {"a": 3.795, "c": 4.767}, "sites": [["Sn", "2c", 0.25, 0.25, 0.2403], ["O", "2a", 0.75, 0.25, 0]], "starting_structure": "a measured one from the Crystallography Open Database"}, "defect_in_r²SCAN+rVV10": {"supercell_vectors_Å": [[7.589, -3.795, 4.767], [3.795, 7.589, -4.767], [-3.795, 7.589, 4.767]], "the_16_nearest_atoms_from_the_guest_by_charge_Å": {"+1": [["Sn", -1.8, 0.03, -1.78], ["Sn", 0.03, 1.85, 1.74], ["Sn", 0.01, -1.88, 1.72], ["Sn", 1.94, 0.02, -1.67], ["O", 0.08, 0.03, -2.99], ["O", 0.03, -0.03, 3.0], ["O", 1.97, -1.92, -2.58], ["O", -1.84, -1.9, -2.69], ["O", 1.97, -1.91, 2.6], ["O", -1.9, 1.92, 2.67], ["O", 1.98, 1.94, -2.61], ["O", 1.97, 1.9, 2.65], ["O", -1.89, -1.96, 2.67], ["O", -1.87, 1.95, -2.71], ["Sn", 1.87, 3.64, -1.16], ["Sn", 1.85, -3.65, -1.17]]}}}, "notes": {"on all the methods": ["Charges from +3 to −1 were calculated, in a supercell of 48 atoms whose images lie 9.7 Å apart. There, at one mean-value k-point, away from Γ, VASP relaxed 36 defect structures with PBEsol, and then, with r²SCAN+rVV10, the best at each charge that the defect held. A relaxation stops, often at its first step in the second functional, once it is predicted to gain under 4 meV more in the first or 8 meV in the second (16 after its first step), and that gain is counted. One that runs out of steps may have up to 50 meV left. The size correction (after Kumagai and Oba) uses a static permittivity of 13 to 22 by axis. That permittivity may not be converged. Of the structures in PBEsol, 24 began from random places, at charges of +2 and +1, and twelve of these came to no usable end. Where PBEsol left other forms near the best there, the lowest few were relaxed in r²SCAN+rVV10 too. That stage found no clearly lower state that is counted. Its best at 0 and −1 was so far from stable in PBEsol that it was taken no further.", "Only its likeliest places and some random ones were calculated, so a lower one may have been missed.", "A guest that takes a host atom's site, and leaves that atom between the others, can count as this defect too, but the search often misses such forms. The values aren't compared with those of the two as separate defects, which may cost less.", "With so narrow a gap in r²SCAN the bands are far from parabolic, so the band mass is rough, and so is a shallow level's depth.", "Only the nearest neighbours are listed, so longer bonds may be left out.", "Every value leaves out spin–orbit coupling. It is strong in the 5d shell of Au, so any level or spin that involves that shell is less sure.", "The host was relaxed with its symmetry kept. On a coarser k-mesh that both codes took, VASP's gap with the supercell's PAW files differs from our DFT code's in HSE06 by +0.017 eV (+6.2%), and in DD-RSH-CAM by +0.030 eV (+8.4%).", "DD-RSH-CAM's share of exact exchange comes from the electronic permittivity in r²SCAN, and wasn't made self-consistent. Fitted to the screening in the random-phase approximation on r²SCAN's bands, its inverse range is 1.30 Å⁻¹.", "The search can still miss a lower structure. In 91 settled defects of a random sample, twelve further random starting structures at each charge that they held lowered the least energy at some Fermi level by over 0.1 eV in 11, in r²SCAN's first supercell. The median of those falls was 0.4 eV (17% of the gap), and the largest 1.9 eV. Counting unstable charges too, 27 of 424 states fell by over 0.1 eV. This record's values include no such further random structures.", "To scale any error here, 0.1 eV is 37% of this crystal's gap in HSE06. The tests and other runs of ours that the methods' notes cite mostly used earlier builds of the programs."], "on r²SCAN+rVV10": ["Aligned by the mean electrostatic potential, HSE06's valence-band top lies 0.16 eV below r²SCAN+rVV10's, and its conduction-band bottom 0.08 eV above r²SCAN+rVV10's, whose gap is 0.03 eV with the supercell's settings. Since its bands meet or nearly do, r²SCAN+rVV10's edges needn't be the same states as HSE06's, so whatever rests on them is rough. Unless it is said below, a deep level stays put while those edges move, so its depth changes by that edge's shift.", "With r²SCAN+rVV10, VASP also relaxed the states that are stable or nearly so in a larger supercell, of 100 atoms whose images lie 12.3 Å apart, and corrected them likewise. That changed their energies by +0.02 eV at +1. In that cell they and the perfect crystal were last relaxed with four k-points in place of one, which by itself changed their energies by up to 0.01 eV. The results include those changes, while the structures are the first cell's. Any other charge takes the change of the nearest one that was repeated. Counting from the valence-band top, the first cell alone gave (+1/0) shallow, about 0.011 eV from the conduction-band bottom by a hydrogen-like model.", "The level (+1/0) is shallow: no deeper state of its electron was found by a search that began in PBEsol, and a hydrogen-like model with a calculated band mass of 0.28 free-electron masses binds it by roughly 0.011 eV.", "At a charge of +1, it has 4 Sn at 2.53 to 2.56 Å and 2 O at 2.99 Å.", "These energies put the crystal 40 meV per atom above its competing phases of other formulas, so it is taken as level with them, which narrows the chemical potentials' range or fixes them. From its element at 0 K, whatever else that would form, it costs 0.32 eV less.", "Where Au has a partly filled d or f shell, its levels are less sure, since r²SCAN misplaces such a shell.", "With the Fermi level at the valence-band top, the formation energy is 3.32 eV at a charge of +3. By these runs that charge is never stable, and in a larger cell the defect may not keep it.", "O₂ is taken as no richer than at 1000 K and 1 bar, and all else is at 0 K.", "At a charge of +2, where it isn't stable, the last carriers may be the band's own, which only so small a cell holds near the defect.", "The chemical potentials rest on energies at 0 K in r²SCAN+rVV10, by our DFT code, of the elements, the host and any competing phases, each relaxed within its symmetry and searched for lower magnetic states in small cells. Those phases were picked from lists of known and predicted crystals by earlier calculations and learned potentials' estimates, so one may have been missed. Unmeasured cells that seem to be only the host with a little of the guest weren't counted."], "on HSE06": ["Our DFT code then relaxed the perfect cell and three of the defect's structures in HSE06, on the same lattice but without dispersion forces. The perfect cell's atoms moved by up to 0.02 Å, which gained 0.05 eV, and the defect's structures were given the same moves beforehand. The valence-band top and the gap of 0.33 eV are HSE06's by our DFT code for the crystal's own cell, whose atoms were relaxed likewise, but on a k-mesh and with its symmetry kept. That widened the gap by 0.06 eV.", "At each structure's end our DFT code searched for a lower electronic state, with the net spin free. The atoms were held in that search, so it can miss a state that is lower only once they have moved. For the states that count it found none more than 0.03 eV lower.", "With r²SCAN+rVV10, VASP also relaxed the states that are stable or nearly so in a larger supercell, of 100 atoms whose images lie 12.3 Å apart, and corrected them likewise. That changed their energies by +0.02 eV at +1. In that cell they and the perfect crystal were last relaxed with four k-points in place of one, which by itself changed their energies by up to 0.01 eV. HSE06 wasn't run in that cell, and its energies at those charges are given the same changes. Any other charge takes the change of the nearest one that was repeated.", "As the Fermi level rises through the gap, the defect's charge goes from +1 to 0. (+1/0) is shallow: no deeper state of its electron was found, and a hydrogen-like model with a calculated band mass of 0.28 free-electron masses binds it by roughly 0.011 eV. No negative state was found to be stable in the gap.", "Counting from the valence-band top, the study from r²SCAN+rVV10's energies, in HSE06's gap of 0.27 eV on r²SCAN's structure, has (+1/0) shallow, about 0.011 eV from the conduction-band bottom by a hydrogen-like model.", "At a charge of +1, it has 4 Sn at 2.54 to 2.57 Å and 2 O at 3.01 Å.", "The defect's own relaxation in HSE06 gained 0.01 eV at +3, 0.01 eV at +2 and 0.02 eV at +1.", "Where Au has a partly filled d or f shell, its levels are less sure, since its starting structures and spins come from semilocal functionals, and a hybrid too can misplace such a shell.", "A shallow level's depth isn't the hybrid's own, since the model takes the mass and permittivity that the study in r²SCAN used."], "on DD-RSH-CAM": ["Our DFT code then relaxed the perfect cell and three of the defect's structures in DD-RSH-CAM, on the same lattice but without dispersion forces. The perfect cell's atoms moved by up to 0.03 Å, which gained 0.26 eV, and the defect's structures were given the same moves beforehand. The valence-band top and the gap of 0.56 eV are DD-RSH-CAM's by our DFT code for the crystal's own cell, whose atoms were relaxed likewise, but on a k-mesh and with its symmetry kept. That widened the gap by 0.20 eV. DD-RSH-CAM's share of exact exchange falls from 100% at short range to 13% at long range, which is the inverse of the crystal's electronic permittivity, and is half way between at 0.4 Å.", "At each structure's end our DFT code searched for a lower electronic state, with the net spin free. The atoms were held in that search, so it can miss a state that is lower only once they have moved. For the states that count it found none more than 0.03 eV lower.", "With r²SCAN+rVV10, VASP also relaxed the states that are stable or nearly so in a larger supercell, of 100 atoms whose images lie 12.3 Å apart, and corrected them likewise. That changed their energies by +0.02 eV at +1. In that cell they and the perfect crystal were last relaxed with four k-points in place of one, which by itself changed their energies by up to 0.01 eV. DD-RSH-CAM wasn't run in that cell, and its energies at those charges are given the same changes. Any other charge takes the change of the nearest one that was repeated.", "As the Fermi level rises through the gap, the defect's charge goes from +1 to 0. (+1/0) is shallow: no deeper state of its electron was found, and a hydrogen-like model with a calculated band mass of 0.28 free-electron masses binds it by roughly 0.011 eV. No negative state was found to be stable in the gap.", "Counting from the valence-band top, the study from r²SCAN+rVV10's energies, in HSE06's gap of 0.3 eV, has (+1/0) shallow, about 0.011 eV from the conduction-band bottom by a hydrogen-like model.", "At a charge of +1, it has 4 Sn at 2.54 to 2.58 Å and 2 O at 2.97 Å.", "The defect's own relaxation in DD-RSH-CAM gained 0.02 eV at +3, 0.02 eV at +2 and 0.03 eV at +1.", "Where Au has a partly filled d or f shell, its levels are less sure, since its starting structures and spins come from semilocal functionals, and a hybrid too can misplace such a shell.", "A shallow level's depth isn't the hybrid's own, since the model takes the mass and permittivity that the study in r²SCAN used. In our tests on oxides of Zn, Cd or main-group metals, DD-RSH-CAM's gap was usually wider than the measured one, in nine of them by 0.7 eV on average. So this gap may be too wide, and levels may lie nearer one edge or both than is given."]}, "run_times": ["HSE06 single point, with a search for lower states, in our DFT code (48 atoms): 163 s on 8 vCPUs (AMD EPYC).", "HSE06 relaxation, with a search for lower states, in our DFT code, 4 runs (48 to 49 atoms): 127 to 548 s each on 8 vCPUs (AMD EPYC, Intel Xeon).", "HSE06 band edges of the host in our DFT code (4 atoms): 5 s on 16 vCPUs (AMD EPYC).", "HSE06 relaxation of the host's own cell in our DFT code (4 atoms): 30 s on 8 vCPUs (Intel Xeon).", "HSE06 band edges of the host in our DFT code (4 atoms): 15 s on 8 vCPUs (AMD EPYC).", "DD-RSH-CAM single point, with a search for lower states, in our DFT code (48 atoms): 249 s on 8 vCPUs (AMD EPYC).", "DD-RSH-CAM relaxation, with a search for lower states, in our DFT code, 4 runs (48 to 49 atoms): 233 to 852 s each on 8 vCPUs (AMD EPYC).", "DD-RSH-CAM band edges of the host in our DFT code (4 atoms): 12 s on 16 vCPUs (AMD EPYC).", "DD-RSH-CAM relaxation of the host's own cell in our DFT code (4 atoms): 20 s on 8 vCPUs (AMD EPYC).", "DD-RSH-CAM band edges of the host in our DFT code (4 atoms): 45 s on 8 vCPUs (Intel Xeon).", "HSE06 single point of a reference in our DFT code (1 atoms): 15 s on 8 vCPUs (AMD EPYC).", "r²SCAN+rVV10 single point, with a search for lower states, in our DFT code, 2 runs (48 to 49 atoms): 29 to 38 s each on 8 vCPUs (AMD EPYC).", "r²SCAN+rVV10 single point of a reference in our DFT code (1 atoms): 8 s on 8 vCPUs (Intel Xeon)."]}